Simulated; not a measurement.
{"formula": "Ba2TiO4", "space_group": "P2_1/c", "property": "relaxed structure and ground state", "method": {"name": "RPBE", "program": "dft", "in_general": "The crystal is relaxed with density functional theory in a plane-wave PAW code, using RPBE, a GGA functional, with spin. DFT starts from a learned potential's guess (PET-MAD or PET-OMat) where that lies near the starting structure, and from the starting structure too where the guess goes far. A few collinear magnetic orders are tried wherever a moment survives, and the relaxation keeps the starting symmetry unless such an order lowers it. All this is at 0 K, for perfectly ordered crystals, without zero-point energy, spin–orbit coupling, a Hubbard U or long-range dispersion forces."}, "values": {"volume_Å3_per_atom": 19.02, "density_g_per_cm3": 4.82, "formation_energy_eV_per_atom": -2.888, "band_gap_eV": 4.32, "least_direct_gap_eV": 4.37, "magnetic_order": "none"}, "structure": {"cell": {"a": 6.298, "b": 7.833, "c": 12.204, "beta": 117.82}, "sites": [["Ba", "4e", 0.0306, -0.009, 0.3005], ["Ba", "4e", 0.3049, 0.1652, 0.0712], ["Ti", "4e", 0.3465, 0.7178, 0.0856], ["O", "4e", 0.1426, 0.6837, 0.6382], ["O", "4e", 0.274, 0.6782, 0.4359], ["O", "4e", 0.2778, 0.0076, 0.558], ["O", "4e", 0.3326, 0.2514, 0.8025]], "relaxed_in": "RPBE", "starting_structure": "a measured one from the Crystallography Open Database", "before_relaxation": {"space_group": "P2_1/c", "cell": {"a": 6.096, "b": 7.681, "c": 11.902, "beta": 117.77}, "sites": [["Ba", "4e", 0.0285, 0.0002, 0.3006], ["Ba", "4e", 0.31, 0.1588, 0.0754], ["Ti", "4e", 0.3413, 0.7202, 0.0824], ["O", "4e", 0.1445, 0.6757, 0.6396], ["O", "4e", 0.2505, 0.6801, 0.4267], ["O", "4e", 0.2872, 0.0066, 0.569], ["O", "4e", 0.3333, 0.2366, 0.8143]]}}, "measured": ["Measured at an unlisted temperature: a = 6.096 Å, b = 7.681 Å, c = 11.902 Å and β = 117.77° (Wu and Brown, Acta Crystallographica B 29, 2009, 1973; COD 2107242). The relaxed volume is 8.0% larger. In the measured cell, the relaxed fractional coordinates put every atom within 0.18 Å of its measured place."], "notes_on_the_results": {"notes": ["Relaxed Ba₂TiO₄: space group P2_1/c, 28 atoms in the primitive cell, 19.02 Å³ per atom, 4.82 g/cm³", "Neighbours: Ba1 has 8 O at 2.76 to 3.14 Å. Ba2 has 7 O at 2.57 to 3.43 Å [1 more O at 3.61 Å]. Ti has 4 O (1 at 1.81 and 3 at 1.85 Å) [TiO₄ tetrahedron, angles 105 to 113°]. O1 and O2 have 1 Ti at 1.85 Å and 4 Ba at 2.69 to 3.16 Å. O3 has 1 Ti at 1.81 Å and 3 Ba (1 at 2.57, 1 at 2.78 and 1 at 3.14 Å). O4 has 1 Ti at 1.85 Å and 4 Ba (3 at 2.77 to 2.82 and 1 at 3.43 Å). The shortest Ba–Ti distance is 3.50 Å and Ba–Ba 3.98 Å.", "Formation energy: −2.888 eV per atom, from bcc Ba (space group Im-3m), hcp Ti (space group P6_3/mmc) and O₂ molecules.", "Magnetism: no moments survive from a start with parallel spins.", "Band gap (RPBE): 4.32 eV, indirect, from the zone-boundary point k = (0.5, 0, 0) to Γ. The least direct gap is 4.37 eV, at Γ. Here k is in the reciprocal axes of the conventional cell."]}, "run_times": {"this_calculation": ["RPBE single point (28 atoms, 24 k-points, spin-polarised): 18 s on 4 vCPUs (AMD EPYC).", "RPBE single point (28 atoms, 72 k-points): 7 s on 16 vCPUs (AMD EPYC).", "RPBE relaxation (28 atoms, 24 k-points, 7 steps): 15 s on 16 vCPUs (AMD EPYC).", "RPBE single point with band energies, 2 runs (28 atoms, 24 k-points): 8 s (bands at 32 k-points) and 19 s (bands at 75 k-points) on 16 vCPUs.", "Together these used 14 vCPU-minutes."]}}